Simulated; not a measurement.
{"formula": "RbCuCl3", "space_group": "C2/c", "property": "surface energy and band edges", "of": {"face": "(1 0 0)", "termination": "RbCl, with Cl at 0.97 Å beneath it as cut"}, "method": {"name": "r²SCAN on a slab, with HSE06 for the band edges that are marked so", "program": "dft", "known_error": "Magnets with a gap are untested, and on ten faces of other crystals ionisation energies were on average 0.8 eV too low in r²SCAN and 0.4 eV off in HSE06, and up to 1.7 and 1.1 too low."}, "notes": ["The slab was started in the crystal's magnetic order, and no other was tried at the face.", "The moments are sizes, for each element's outermost atoms, however deep those lie. Each is within a sphere whose radius is about 0.4 of its atom's shortest bond, so a change in that bond at the face changes the value by that alone.", "The cut breaks 14.0 Rb–Cl (3.35 to 3.51 Å) bonds per nm², for the two new faces together.", "The slab's atoms weren't shaken in DFT, so any distortion that orders the orbitals at the face may have been missed. In our tests with a U on six faces whose ions have a choice of orbitals, shaking lowered two surface energies, by 12 and 23%.", "The slab is bare and stoichiometric. A learned potential (PET-OMat) chose its cut and starting positions, from which r²SCAN relaxed it, with its middle held. A reconstruction may have been missed.", "The remaining notes are on the crystal's structure and ground state.", "A measured crystal that otherwise matches it is reported with a distortion to a lower symmetry, which the calculated one lacks.", "A real form can lie above another if it is made at high pressure or temperature. DFT can also misrank two forms, as r²SCAN puts rutile above anatase, and hcp Co above bcc.", "r²SCAN can choose the wrong magnetic order, or give one to a crystal that really has none."], "caution": "Some of these results are doubtful; see the notes after them.", "values": {"surface_energy_J_per_m2": 0.14, "ionisation_energy_eV": 5.84, "electron_affinity_eV": 4.8, "ionisation_energy_hse06_eV": 6.78, "electron_affinity_hse06_eV": 4.01, "gap_at_face_eV": 1.04, "tensile_surface_stress_averaged_over_directions_N_per_m": 0.2, "outer_atoms_move_out_from_slab_middle_A": {"Cl": 0.0, "Rb": -0.29}, "moment_within_spheres_of_topmost_atoms_μB": {"Cu": 0.58}, "their_moment_within_spheres_in_the_crystal_μB": {"Cu": 0.58}}, "structure": {"cell": {"a": 12.109, "b": 6.925, "c": 12.366, "beta": 91.57}, "sites": [["Rb", "8f", 0.1667, 0.4758, 0.3729], ["Cu", "4a", 0, 0, 0], ["Cu", "4e", 0, 0.9505, 0.25], ["Cl", "8f", 0.0729, 0.1923, 0.1403], ["Cl", "8f", 0.0844, 0.2793, 0.6474], ["Cl", "8f", 0.1621, 0.0207, 0.9111]], "relaxed_in": "r²SCAN", "starting_structure": "a measured one from the Crystallography Open Database", "slab": {"atoms": 120, "thickness_A": 18.2, "surface_cell": {"a": 12.37, "b": 13.85, "gamma": 90.0}}}, "ground_state": {"method": "r²SCAN", "program": "dft", "energy_above_hull_meV_per_atom": 9, "magnetic_order": "antiferromagnetic"}, "notes_on_the_results": {"notes": ["The face is weakly bound and r²SCAN lacks long-range dispersion forces, so its surface energy may be too low.", "The remaining notes are on the crystal's structure and ground state.", "The crystal's relaxation began in space group C2 with 20 atoms in the primitive cell, and ended within 0.03 Å of the higher symmetry of space group C2/c.", "The crystal lies 9 meV per atom above another structure of this formula, one from the Materials Project in space group I4/mcm.", "Without a U, the gap in r²SCAN of a compound with moments on an open d shell can be several times too narrow."]}, "run_times": {"this_property": ["The learned potential PET-OMat, first guess at the structure, which DFT may not use (40 atoms): 8 s on 4 vCPUs (AMD EPYC).", "The learned potential PET-OMat, screening and relaxations of candidate slabs, 5 runs: from 87 s (at most 96 atoms, 1 face) to 8.8 min (at most 200 atoms, 4 faces) on 16 vCPUs (AMD EPYC), summing to 23 min.", "r²SCAN relaxation in a fixed cell, 8 runs (spin-polarised, cell with vacuum): from 92 s (40 atoms, 6 k-points, 5 steps) to 5.3 min (80 atoms, 8 k-points, 5 steps) on 16 vCPUs (Intel Xeon), summing to 27 min.", "r²SCAN single point, 18 runs (spin-polarised): from 39 s (40 atoms, 6 k-points, cell with vacuum) to 7.9 min (120 atoms, 9 k-points, cell with vacuum) on 16 vCPUs (Intel Xeon), summing to 45 min.", "r²SCAN single point with band energies, 5 runs (spin-polarised): from 10 s (40 atoms, 8 k-points, bands at 1 k-point) to 27 min (120 atoms, 9 k-points, bands at 14 k-points, cell with vacuum) on 16 vCPUs, summing to 53 min.", "HSE06 single point with band energies (40 atoms, 6 k-points, bands at 4 k-points, spin-polarised): 3.2 min on 32 vCPUs (Intel Xeon).", "HSE06 single point, 4 runs (spin-polarised, cell with vacuum): from 1.8 min (40 atoms, 2 k-points) to 21 min (80 atoms, 4 k-points) on 16 vCPUs (Intel Xeon), summing to 41 min.", "Together these used 52 vCPU-hours.", "These runs were for 4 cuts of its faces together."]}}